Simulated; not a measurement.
{"material": "amorphous SiO₂/largely crystalline HfO₂ with an oxide layer of 75% Dy and 25% Zr", "family": "dipole layers between amorphous silica and largely crystalline hafnia", "design": {"dopant": "Dy", "codopant": "Zr", "share": 25}, "added_cations_1e14_per_cm2": {"Dy": 5.44, "Zr": 1.81}, "method": "Learned potentials made this structure. NEP89 quenched the two films, and PET-MAD relaxed them, and then, with every mass set to 25 u, melted the middle of the stack at 5000 K, held it at 3200 K for 4.5 ps, cooled it to 1400 K in 9 ps and then to 100 K, and relaxed it. r²SCAN in our DFT code at 500 eV (PAW, Γ point, dipole correction) then relaxed it for up to 12 steps, towards 0.12 eV/Å. Atoms tagged 0 stayed where the potentials put them, and those tagged 2 moved as one body. The undoped stacks' and crystalline oxides' values were calculated beforehand in our DFT code, with the same PAW files. A threshold shift is the vacuum step of a blank, which is the same stack with a layer of HfO₂, less this stack's. The learned potential is poor for open 4f shells, so it melted Y in place of Dy, and only the DFT relaxation tells the two apart. There Dy is trivalent, with its 4f electrons held in the core, so their levels are left out of the gap.", "check_against_measurements": "This method missed its check: for six elements, differences between mean shifts were 0.32 V off, where 0.25 was allowed and predicting no change gives 0.44. That supports a large change's direction, and not its size. The other quantities are unchecked. Measured with Dy alone, in other stacks: about −0.25 V from a 1 nm cap, of which an unknown share reached the interface (Van Elshocht et al., Journal of Vacuum Science and Technology B 27, 209, 2009). No measured shift was compared for Zr.", "limits": "There is no silicon channel, gate metal or fixed charge, and the layer was put at the interface by hand. The potentials have no explicit long-range electrostatics. PET-MAD's energies favour large dipoles more than r²SCAN's do, so it probably exaggerates differences between layers. The slab's free faces can set its gap. The melt's height is fixed by an assumed volume for each oxide, which the added thickness mostly repeats.", "note": "This is one small glass. Its step scatters from glass to glass by 0.6 to 1.2 V, depending on the layer, so only the mean of many is a prediction. A state's shares are as our DFT code divides it among the atoms, and another division would give other shares.", "caution": "Some of these results are doubtful; see the notes after them.", "zero_of_the_shifts": "The blank only adds HfO₂ to HfO₂, which should shift nothing, yet its vacuum step lies 0.26 ± 0.05 V from that of the stack with no layer, for an unknown cause. So the zero of these shifts is unsure by about that much, and those from the blank were mostly more negative than the measured ones.", "threshold_shift_of_all_cells_V": {"mean": -0.361, "standard_error": 0.074, "cells": 127, "mean_from_the_stack_with_no_layer": -0.1}, "r2SCAN": {"vacuum_step_hafnia_less_silica_eV": -0.986, "slab_gap_eV": 4.03, "highest_filled_state_shares": {"Si": 0.0, "O": 0.95, "Hf": 0.05, "Zr": 0.0, "Dy": 0.0}, "lowest_empty_state_shares": {"Si": 0.02, "O": 0.47, "Hf": 0.3, "Zr": 0.07, "Dy": 0.14}, "threshold_shift_V": -1.416, "largest_force_left_eV_per_angstrom": 0.114, "dopants": {"Dy": {"effective_coordination_number": 5.48, "oxygen_bond_angstrom": 2.281, "share_of_its_oxygens_on_Si": 0.39, "share_of_its_oxygens_on_Hf": 0.77}, "Zr": {"effective_coordination_number": 5.36, "oxygen_bond_angstrom": 2.102, "share_of_its_oxygens_on_Si": 0.5, "share_of_its_oxygens_on_Hf": 0.58}}, "Si_O_Si_bridges": 38, "oxygens_on_one_Si": 20, "O_O_bonds": 0}, "structure_from_the_learned_potentials": {"cell_angstrom": [10.5, 10.5, 29.0], "elements": "Si O O O O O Si Si Si O O Si O O O O Si O Si O O Si Si O O O Si O O Si O O Si Si O Si O Si O O Si Si Si O O O O O Si O O O O O O O O O Si O O O Si O Si O Si O O O Si O Hf Hf Hf O O O O O O O O O O O O Hf Hf Hf O O Hf Hf Hf O Hf Hf O Hf Hf O O O O O Hf O O O Hf Hf O Hf O O O Hf O Hf O O O O O O O O Hf O O O O O O Hf Hf Hf O Hf O O O O O Zr O Dy Dy O Dy O O O O O Dy Zr Dy O O O O O Dy", "tags": "111000101110100101011000000101000111100011001001010100101011011010010101222211222112211111121122212121211122111121112212211112222212212122211122111111111111111111111", "positions_angstrom": [[8.656, 7.545, 13.995], [9.332, 5.186, 9.697], [4.597, 9.618, 10.144], [1.648, 9.165, 5.566], [3.771, 7.743, 5.188], [7.476, 1.032, 5.829], [4.502, 3.929, 12.612], [8.667, 5.42, 8.242], [6.941, 8.726, 11.649], [6.489, 6.989, 19.953], [6.052, 1.183, 10.318], [5.131, 8.196, 5.975], [10.417, 3.072, 10.612], [7.151, 5.95, 8.122], [3.136, 3.356, 7.131], [6.434, 9.729, 19.749], [9.757, 3.975, 6.219], [2.121, 7.537, 14.953], [4.71, 3.02, 7.103], [4.516, 3.366, 11.086], [1.585, 4.425, 9.239], [0.182, 9.459, 6.182], [2.316, 7.725, 5.884], [6.136, 0.165, 7.851], [9.752, 8.157, 5.844], [8.655, 4.036, 7.408], [6.038, 0.501, 6.291], [1.931, 1.767, 11.939], [9.465, 2.635, 5.414], [0.272, 4.613, 10.255], [4.958, 1.707, 6.165], [1.26, 6.576, 5.465], [10.224, 6.617, 6.029], [4.206, 8.275, 11.051], [1.441, 5.61, 17.564], [5.688, 2.749, 10.146], [8.278, 8.109, 12.429], [5.891, 5.716, 7.133], [1.317, 1.88, 8.432], [0.708, 3.971, 6.936], [5.963, 10.296, 9.479], [7.359, 3.576, 12.333], [0.189, 0.71, 8.591], [9.818, 6.382, 7.601], [5.918, 2.513, 15.803], [0.458, 9.828, 7.757], [9.933, 0.17, 5.466], [4.27, 2.575, 13.516], [9.016, 1.282, 6.182], [4.152, 4.948, 16.63], [6.062, 6.858, 5.959], [0.092, 0.526, 10.218], [9.345, 1.273, 7.803], [4.539, 5.926, 8.024], [3.529, 7.373, 9.889], [2.402, 7.455, 7.494], [10.057, 6.771, 14.092], [9.585, 5.311, 5.291], [0.444, 1.737, 11.313], [7.328, 6.998, 14.765], [4.741, 8.423, 7.545], [3.214, 8.104, 12.366], [6.059, 8.324, 19.096], [5.104, 2.772, 8.647], [4.949, 1.419, 16.627], [5.697, 9.625, 5.468], [1.774, 3.389, 8.002], [0.728, 5.469, 11.499], [5.662, 4.224, 6.533], [6.052, 4.388, 13.046], [3.788, 7.325, 8.301], [7.164, 9.322, 10.119], [4.363, 4.505, 23.372], [7.864, 9.758, 23.391], [6.113, 1.841, 22.276], [7.863, 0.726, 21.998], [5.669, 7.725, 11.589], [7.243, 8.253, 17.866], [6.115, 8.463, 23.76], [4.364, 3.252, 21.788], [7.867, 8.507, 21.805], [5.834, 4.329, 19.509], [4.693, 7.806, 18.387], [6.111, 5.652, 23.805], [6.11, 0.406, 23.812], [8.688, 0.022, 17.368], [2.651, 1.853, 20.206], [4.796, 5.762, 18.387], [0.824, 1.529, 19.465], [7.841, 1.719, 16.333], [9.386, 1.988, 20.159], [4.363, 0.725, 21.99], [0.544, 6.673, 16.116], [2.309, 3.949, 16.743], [4.363, 9.759, 23.387], [0.863, 0.726, 21.991], [0.863, 4.506, 23.378], [8.07, 0.327, 19.323], [4.366, 8.504, 21.804], [5.571, 0.948, 13.708], [7.862, 4.505, 23.376], [1.142, 4.908, 15.147], [2.613, 0.409, 23.808], [9.067, 4.78, 19.309], [7.071, 0.29, 14.955], [9.534, 1.314, 15.216], [2.615, 7.095, 22.285], [9.61, 3.213, 23.751], [9.218, 6.388, 16.821], [1.085, 3.039, 18.22], [4.375, 2.839, 19.671], [0.747, 8.57, 19.456], [9.616, 8.465, 23.761], [7.669, 3.471, 19.761], [7.021, 3.528, 10.717], [1.78, 2.515, 15.307], [7.864, 5.98, 21.992], [9.612, 1.844, 22.28], [9.802, 10.007, 19.85], [9.615, 7.096, 22.286], [2.615, 5.654, 23.806], [1.331, 0.038, 18.335], [0.577, 8.284, 17.415], [9.84, 7.17, 19.836], [3.289, 4.526, 19.207], [2.614, 3.213, 23.743], [0.859, 3.253, 21.794], [9.614, 0.408, 23.812], [2.613, 1.842, 22.274], [7.863, 3.253, 21.791], [6.651, 5.631, 17.499], [9.613, 5.653, 23.806], [0.865, 5.978, 21.992], [2.109, 7.152, 20.034], [0.864, 8.504, 21.804], [8.31, 6.481, 18.508], [0.863, 9.76, 23.387], [6.114, 7.096, 22.284], [6.112, 3.211, 23.745], [2.52, 1.408, 13.818], [6.183, 1.907, 20.188], [7.806, 2.222, 18.248], [4.365, 5.978, 21.987], [2.613, 8.466, 23.758], [8.684, 4.221, 12.885], [3.372, 8.965, 14.339], [5.148, 8.661, 15.218], [1.763, 6.254, 13.103], [10.038, 3.398, 14.388], [8.31, 3.618, 15.712], [8.672, 0.212, 13.394], [4.037, 2.24, 17.688], [7.156, 2.051, 12.944], [8.896, 8.962, 14.868], [4.131, 0.727, 15.385], [3.935, 0.01, 13.033], [0.259, 10.248, 16.414], [6.915, 8.988, 15.989], [1.058, 5.202, 19.664], [10.084, 1.591, 12.681], [1.714, 10.218, 14.621], [6.622, 10.002, 12.597], [6.016, 0.336, 17.2], [3.48, 5.042, 13.0], [6.536, 4.867, 15.493]]}, "structure_after_r2SCAN": {"cell_angstrom": [10.5, 10.5, 29.0], "elements": "Si O O O O O Si Si Si O O Si O O O O Si O Si O O Si Si O O O Si O O Si O O Si Si O Si O Si O O Si Si Si O O O O O Si O O O O O O O O O Si O O O Si O Si O Si O O O Si O Hf Hf Hf O O O O O O O O O O O O Hf Hf Hf O O Hf Hf Hf O Hf Hf O Hf Hf O O O O O Hf O O O Hf Hf O Hf O O O Hf O Hf O O O O O O O O Hf O O O O O O Hf Hf Hf O Hf O O O O O Zr O Dy Dy O Dy O O O O O Dy Zr Dy O O O O O Dy", "tags": "111000101110100101011000000101000111100011001001010100101011011010010101222211222112211111121122212121211122111121112212211112222212212122211122111111111111111111111", "positions_angstrom": [[8.713, 7.719, 13.722], [9.362, 5.224, 9.698], [4.58, 9.669, 10.07], [1.648, 9.165, 5.566], [3.771, 7.743, 5.188], [7.476, 1.032, 5.829], [4.584, 4.104, 12.459], [8.667, 5.42, 8.242], [7.006, 8.765, 11.48], [6.187, 7.134, 19.585], [5.966, 1.249, 10.37], [5.131, 8.196, 5.975], [10.315, 2.989, 10.489], [7.151, 5.95, 8.122], [3.136, 3.356, 7.131], [6.069, 9.906, 19.455], [9.757, 3.975, 6.219], [2.142, 7.746, 14.775], [4.71, 3.02, 7.103], [4.581, 3.666, 10.906], [1.562, 4.405, 9.253], [0.182, 9.459, 6.182], [2.316, 7.725, 5.884], [6.136, 0.165, 7.851], [9.752, 8.157, 5.844], [8.655, 4.036, 7.408], [6.038, 0.501, 6.291], [2.213, 1.923, 11.449], [9.465, 2.635, 5.414], [0.246, 4.548, 10.274], [4.958, 1.707, 6.165], [1.26, 6.576, 5.465], [10.224, 6.617, 6.029], [4.238, 8.34, 10.995], [1.457, 5.868, 17.225], [5.708, 2.838, 10.097], [8.358, 8.104, 12.13], [5.891, 5.716, 7.133], [1.317, 1.88, 8.432], [0.708, 3.971, 6.936], [5.938, 10.375, 9.46], [7.446, 3.699, 12.101], [0.189, 0.71, 8.591], [9.818, 6.382, 7.601], [5.872, 2.777, 15.524], [0.458, 9.828, 7.757], [9.933, 0.17, 5.466], [4.316, 2.677, 13.206], [9.016, 1.282, 6.182], [4.174, 5.168, 16.25], [6.062, 6.858, 5.959], [0.123, 0.49, 10.211], [9.345, 1.273, 7.803], [4.539, 5.926, 8.024], [3.531, 7.397, 9.882], [2.402, 7.455, 7.494], [10.103, 6.94, 13.856], [9.585, 5.311, 5.291], [0.655, 1.781, 11.13], [7.385, 7.235, 14.525], [4.741, 8.423, 7.545], [3.252, 8.207, 12.292], [5.804, 8.511, 18.757], [5.104, 2.772, 8.647], [4.925, 1.637, 16.293], [5.697, 9.625, 5.468], [1.774, 3.389, 8.002], [0.766, 5.197, 11.626], [5.662, 4.224, 6.533], [6.165, 4.506, 12.839], [3.788, 7.325, 8.301], [7.174, 9.401, 9.97], [4.165, 4.612, 22.965], [7.665, 9.865, 22.983], [5.915, 1.948, 21.868], [7.665, 0.833, 21.59], [5.715, 7.784, 11.468], [7.108, 8.51, 17.642], [5.916, 8.57, 23.352], [4.166, 3.359, 21.38], [7.668, 8.614, 21.397], [5.707, 4.472, 19.146], [4.505, 7.989, 17.947], [5.913, 5.76, 23.397], [5.912, 0.514, 23.404], [8.516, 0.134, 16.868], [2.501, 2.058, 19.802], [4.704, 5.957, 18.065], [0.656, 1.963, 19.091], [7.799, 2.024, 15.946], [9.214, 2.049, 19.769], [4.165, 0.832, 21.583], [0.537, 6.936, 15.856], [2.352, 4.196, 16.413], [4.164, 9.867, 22.98], [0.664, 0.833, 21.583], [0.665, 4.614, 22.97], [7.736, 0.403, 18.844], [4.167, 8.612, 21.396], [5.577, 1.02, 13.353], [7.663, 4.612, 22.968], [1.195, 5.16, 14.863], [2.415, 0.516, 23.401], [8.91, 4.934, 18.934], [7.09, 0.537, 14.644], [9.537, 1.61, 14.92], [2.416, 7.202, 21.877], [9.411, 3.32, 23.343], [9.183, 6.712, 16.588], [0.933, 3.344, 17.776], [4.24, 3.003, 19.276], [0.518, 8.817, 19.172], [9.418, 8.573, 23.353], [7.531, 3.606, 19.371], [7.091, 3.598, 10.498], [1.866, 2.784, 14.926], [7.665, 6.088, 21.585], [9.414, 1.951, 21.872], [9.287, 9.868, 19.403], [9.416, 7.204, 21.878], [2.417, 5.761, 23.398], [0.967, 0.321, 18.148], [0.54, 8.542, 17.119], [9.747, 7.243, 19.509], [3.175, 4.671, 18.724], [2.416, 3.321, 23.335], [0.66, 3.36, 21.386], [9.416, 0.516, 23.404], [2.415, 1.95, 21.866], [7.664, 3.361, 21.383], [6.582, 5.843, 17.199], [9.415, 5.761, 23.398], [0.666, 6.085, 21.584], [1.947, 7.334, 19.672], [0.665, 8.611, 21.396], [8.178, 6.694, 18.201], [0.665, 9.867, 22.979], [5.916, 7.203, 21.876], [5.914, 3.318, 23.337], [2.459, 1.567, 13.474], [6.036, 2.034, 19.748], [7.771, 2.398, 17.854], [4.166, 6.086, 21.579], [2.415, 8.573, 23.35], [8.803, 4.328, 12.548], [3.41, 9.182, 14.232], [5.245, 8.925, 14.974], [1.875, 6.397, 12.957], [10.136, 3.691, 14.119], [8.285, 3.917, 15.336], [8.774, 0.497, 13.124], [3.909, 2.418, 17.29], [7.267, 2.166, 12.683], [8.971, 9.202, 14.49], [4.167, 0.888, 15.054], [3.904, 0.111, 12.772], [0.171, 10.474, 16.119], [7.044, 9.244, 15.712], [0.861, 5.481, 19.262], [10.63, 1.627, 12.677], [1.737, 10.429, 14.449], [6.744, 10.046, 12.424], [5.993, 0.599, 16.94], [3.653, 5.252, 12.964], [6.457, 5.123, 15.188]]}, "notes_on_the_results": {"known_limit": "Where our DFT code holds a lanthanide's 4f shell in the core, it uses pslibrary's PAW files with an added f projector. That projector was set by agreement with VASP, so a repeat in VASP isn't wholly independent. "}, "run_times": ["melt and quench of 2 cells with the learned potential PET-MAD, 64 runs (165 atoms): 3,005 to 5,240 s each on 4 vCPUs (AMD EPYC).", "r²SCAN relaxation in our DFT code, 128 runs (165 atoms): 149 to 958 s each on 16 vCPUs (AMD EPYC, Intel Xeon).", "HSE06 single point in our DFT code, 4 runs (165 atoms): 611 to 1,019 s each on 16 vCPUs (AMD EPYC, Intel Xeon)."]}